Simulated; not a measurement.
{"formula": "SrAgP", "space_group": "P6_3/mmc", "property": "point defect", "of": {"defect": "interstitial H"}, "method": {"name": "DD-RSH-CAM supercell at one k-point, with the atoms held where r²SCAN left them after a search in PBEsol, and corrected for its size", "program": "VASP 6.6.1, with our DFT code for the band gap and the permittivities, our DFT code for the step to the valence-band top, and pydefect 0.10.1 for the correction", "known_error": "Hydrogen's levels were 0.13 eV from measured ones on average in eight semiconductors. Any check of this hybrid's levels against measurement, here or in the notes, used r²SCAN's step from the supercell's highest filled level to the valence-band top. None was repeated with the hybrid's own step, which is used here. That step is calculated in our DFT code, and is taken to be the same in VASP."}, "notes": ["Charges from +1 to −1 were calculated, in a supercell of 48 atoms whose images lie 11.3 Å apart. There, at one mean-value k-point, away from Γ, VASP relaxed eleven defect structures with PBEsol, and then, with r²SCAN, the best at each charge that the defect held. A relaxation stops, often at its first step in the second functional, once it is predicted to gain under 4 meV more in the first or 8 meV in the second, and that gain is counted. One that runs out of steps may have up to 50 meV left. The size correction (after Kumagai and Oba) uses a static permittivity of 20 to 24 by axis.", "Only its likeliest places were calculated, so a lower one may have been missed. Only the nearest neighbours are listed, so longer bonds may be left out."], "caution": "Some of these results are doubtful; see the notes after them.", "values": {"host_band_gap_eV": 0.85, "stable_charges": [1, -1], "further_charges_may_be_stable": true, "transition_levels": [{"charges": "+1/-1", "above_valence_band_eV": 0.09, "below_conduction_band_eV": 0.76}]}, "structure": {"cell": {"a": 4.407, "c": 8.321}, "sites": [["Sr", "2a", 0, 0, 0], ["Ag", "2c", "1/3", "2/3", 0.25], ["P", "2d", "1/3", "2/3", 0.75]], "relaxed_in": "r²SCAN", "starting_structure": "a measured one from the Crystallography Open Database"}, "ground_state": {"method": "r²SCAN", "program": "our DFT code", "energy_above_hull_meV_per_atom": 0, "magnetic_order": "none"}, "notes_on_the_results": {"notes": ["VASP then ran DD-RSH-CAM on three of the defect's structures and on the perfect cell, with the atoms held. Those are the states that were stable in r²SCAN or might become so, and the hybrid hasn't tested any other charge. The valence-band top is the perfect cell's highest level, moved by DD-RSH-CAM's own step from its k-point to the true top, and the gap of 0.8 eV is DD-RSH-CAM's by our DFT code. The step from the perfect cell's highest filled level to the valence-band top is 0.59 eV, by two DD-RSH-CAM runs in our DFT code on r²SCAN's structures: the perfect supercell at its one k-point, and the crystal's own cell on a k-mesh. Having only one k-point shifts that level, usually downwards through the exact exchange, and counting the step from it cancels that error. DD-RSH-CAM's share of exact exchange falls from 100% at short range to 9% at long range, which is the inverse of the crystal's electronic permittivity, and is half way between at 0.4 Å.", "As the Fermi level rises through the gap, the defect's charge goes from +1 to −1. (+1/−1) lies 0.09 eV above the valence-band top and 0.76 eV below the conduction-band bottom. It takes more than one electron at once, but there the charge 0 lies 0.08 eV higher by a hydrogen-like estimate, so near that a negative U isn't shown.", "Counting from the valence-band top, the study from r²SCAN's energies, in HSE06's gap of 0.9 eV, has (+1/−1) at 0.05 eV. That puts (+1/−1) 0.84 eV below HSE06's conduction-band bottom.", "At a charge of +1, it has 1 P at 1.45 Å. At a charge of −1, it has 1 Ag at 1.83 Å and 3 Sr at 2.45 Å.", "The level (+1/−1) lies so near the valence-band top that the charge +1 may not be stable.", "The remaining notes are on the crystal's structure and ground state.", "At its size, the gap in r²SCAN is typically 20 to 40% too narrow, by our tests, and can be under half the real one."]}, "run_times": {"this_property": ["Our DFT code, r²SCAN DFPT permittivity and Born charges with their ground state (6 atoms, 405 k-points, further k-points of its own for the field's response): 79 s on 4 vCPUs (Intel Xeon Platinum 8488C).", "Our DFT code, RPA@r²SCAN dielectric matrix at one q-point with its ground state (6 atoms, 4 k-points, 1,256 empty bands, 150 eV screening cutoff): 8 s on 16 vCPUs (AMD EPYC).", "Our DFT code, DD-RSH-CAM single point (6 atoms, 144 k-points): 25 s on 16 vCPUs (AMD EPYC).", "Our DFT code, DD-RSH-CAM's screened stand-in single point with band energies (6 atoms, 144 k-points, bands at 1 k-point): 34 s on 16 vCPUs (AMD EPYC).", "Our DFT code, r²SCAN single point (6 atoms, 75 k-points): 5 s on 4 vCPUs (AMD EPYC).", "Our DFT code, HSE06 single point with band energies (6 atoms, 144 k-points, bands at 1 k-point): 20 s on 16 vCPUs (AMD EPYC).", "Our DFT code, r²SCAN single point with band energies (6 atoms, 196 k-points, bands at 4 k-points): 8 s on 4 vCPUs (AMD EPYC).", "Our DFT code, r²SCAN DFPT Γ-point phonons, permittivity and Born charges with their ground state (6 atoms, 405 k-points, further k-points of its own for the field's response): 49 s on 16 vCPUs (AMD EPYC).", "pydefect, finite-size charge corrections, 13 runs: 2 to 3 s each on 4 vCPUs, summing to 30 s.", "Our DFT code, DD-RSH-CAM single point of the perfect supercell for the step to the valence-band top (48 atoms, 1 k-point): 51 s on 16 vCPUs (Intel Xeon).", "Our DFT code, DD-RSH-CAM single point with band edges for the step to the valence-band top (6 atoms, 147 k-points): 28 s on 16 vCPUs (Intel Xeon).", "Its runs, timed or not, include those on the perfect crystal, and the semilocal search for the defect's structures."]}}